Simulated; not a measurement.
{"formula": "Gd3B2N4", "space_group": "Immm", "property": "band gap", "method": {"name": "HSE06, without phonons or spin–orbit coupling", "program": "dft", "known_error": "In our tests HSE06 left no gap in two magnets that are measured to have one of about 1 eV or more."}, "notes": ["The calculation keeps the crystal's symmetry, so it could miss a gap that needs orbitals or charges to order, or atoms to pair.", "The remaining notes are on the crystal's structure and ground state.", "r²SCAN can choose the wrong magnetic order in a metal."], "caution": "The crystal's structure or ground state is in some doubt; see the notes after the results.", "structure": {"cell": {"a": 3.423, "b": 6.15, "c": 10.578}, "sites": [["Gd", "2a", 0, 0, 0], ["Gd", "4j", 0.5, 0, 0.2985], ["B", "4h", 0, 0.1434, 0.5], ["N", "8l", 0, 0.2589, 0.3787]], "relaxed_in": "r²SCAN", "starting_structure": "a calculated one, made by putting other elements into a structure from the Materials Project or the Crystallography Open Database and relaxing it with the learned potential PET-OMat"}, "values": {"band_gap_eV": 0.0}, "ground_state": {"method": "r²SCAN", "program": "dft", "energy_above_hull_meV_per_atom": 4, "band_gap_eV": 0.0, "magnetic_order": "antiferromagnetic", "kind_of_order_is_decided_in_this_method": false}, "notes_on_the_results": {"notes": ["The remaining notes are on the crystal's structure and ground state.", "The magnetic order is undecided, since the lowest states are too close to rank with confidence."]}, "run_times": {"this_property": ["HSE06 single point with band energies, 2 runs (18 atoms, 72 k-points, bands at 9 k-points, spin-polarised): 81 to 82 s each on 16 vCPUs (Intel Xeon).", "PBEsol+U single point, 2 runs (18 atoms, 18 k-points, spin-polarised): 9 s each on 4 vCPUs (Intel Xeon).", "PBEsol+U search for the lowest filling of the orbitals (18 atoms, 18 k-points, spin-polarised, light settings): 27 s on 4 vCPUs (Intel Xeon).", "Together these used 46 vCPU-minutes."]}}